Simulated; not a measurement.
{"formula": "Zn2NI", "space_group": "Pnma", "property": "quasiparticle band gap", "method": {"name": "G₀W₀ from r²SCAN, without phonons or spin–orbit coupling, but for the values that name the coupling", "program": "dft", "known_error": "In our tests on 16 semiconductors with heavy atoms, none an oxide, G₀W₀ from r²SCAN missed the measured band gap by 0.2 eV on average without spin–orbit coupling, and by 0.13 with it."}, "notes": ["For the gap with spin–orbit coupling, each band edge is moved as the coupling moves it in r²SCAN.", "Excitons absorb light below this gap: in our calculations on halides by 0.1 eV in a network with a narrow gap, as in PbI₂, and by 0.5 to 2.3 eV where the gap is wide or the complexes are separate, as in NaCl, LiF and Cs₂TiBr₆.", "The DFT code gives the quasiparticle levels, and our own scripts extrapolate them in plane waves and k-points and interpolate them onto a denser mesh of k-points.", "Coordinates of k are in the reciprocal axes of the conventional cell."], "values": {"band_gap_eV": 3.32, "gap_type": "indirect, but nearly direct", "valence_top_at": "near k = (0, 0.4, 0)", "conduction_bottom_at": "Γ", "least_direct_gap_eV": 3.38, "least_direct_gap_at": "Γ", "numerical_error_eV": 0.07, "quasiparticle_weight_at_valence_top": 0.78, "quasiparticle_weight_at_conduction_bottom": 0.8, "gap_between_the_same_states_in_r²SCAN_eV": 2.31, "gap_between_the_same_states_with_bare_exchange_eV": 9.0, "band_gap_with_spin_orbit_eV": 3.18, "gap_type_with_spin_orbit": "indirect", "least_direct_gap_with_spin_orbit_eV": 3.26}, "structure": {"cell": {"a": 6.378, "b": 6.252, "c": 7.952}, "sites": [["Zn", "4a", 0, 0, 0], ["Zn", "4c", 0.1564, 0.25, 0.2992], ["N", "4c", 0.4434, 0.25, 0.3734], ["I", "4c", 0.4174, 0.25, 0.8827]], "relaxed_in": "r²SCAN", "starting_structure": "a calculated one from the Materials Project"}, "ground_state": {"method": "r²SCAN", "program": "dft", "energy_above_hull_meV_per_atom": 0, "band_gap_eV": 2.31, "band_gap_with_spin_orbit_eV": 2.18, "magnetic_order": "none"}, "notes_on_the_results": {"notes": ["On 16 k-points, with the screening and the empty bands cut off at 100 eV, G₀W₀'s gap is an unconverged 3.28 eV. Extrapolating the mesh, from 8 and 16 points, changes that by +0.04 eV. Extrapolating the basis, by runs with harder PAW files and cutoffs of up to 260 eV on a coarser mesh, and by a remainder that is fitted to higher cutoffs in small cells, changes it by 0.00 eV. An edge lies between the mesh's points, where the correction is interpolated. The numerical error is about ±0.07 eV, mostly from the basis."]}, "run_times": {"this_property": ["G₀W₀@r²SCAN quasiparticle energies with their ground state, 4 runs (16 atoms): from 11 s (2 k-points, 812 bands, 100 eV screening cutoff) to 42 s (2 k-points, 1,650 bands, 165 eV screening cutoff) on 4 vCPUs (AMD EPYC), summing to 1.7 min.", "G₀W₀@r²SCAN quasiparticle energies with their ground state, 2 runs (16 atoms): 32 s (16 k-points, 812 bands, 100 eV screening cutoff) and 65 s (2 k-points, 3,142 bands, 260 eV screening cutoff) on 16 vCPUs (AMD EPYC).", "r²SCAN single point with band energies, 2 runs (16 atoms, 36 k-points): 5 s (bands at 2 k-points) and 7 s (bands at 1 k-point) on 4 vCPUs.", "r²SCAN+SOC single point with band energies (16 atoms, 36 k-points, with a search for the band edges over many further k-points): 3 s on one H100 GPU.", "Together these used 34 vCPU-minutes and 3 s of an H100."]}}